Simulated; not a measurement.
{"formula": "Tl2Pa2Se5", "space_group": "Cmce", "property": "band gap", "method": {"name": "HSE06, without phonons or spin–orbit coupling", "program": "dft", "known_error": "We have no test on such magnets, and in our tests on four magnetic dioxides of actinides HSE06 missed the measured gap by 0.3 eV on average."}, "notes": ["Spin–orbit coupling, which is left out, may narrow this gap.", "In our tests on 202 insulators with thallium, it took 0.15 eV off the gap in the median, and up to 1.0.", "HSE06 with spin–orbit coupling isn't set up here for magnets.", "The remaining notes are on the crystal's structure and ground state.", "Few compounds of Pa have been made, so a missing competing phase is likelier than usual.", "A partly filled 5f shell has several states in r²SCAN, and a calculation can end in one that is up to 0.1 eV per atom above the lowest, with another gap and another ranking of the magnetic orders.", "r²SCAN puts the filled 5f levels of protactinium too high and the empty ones too low, so the real gap may be much wider than r²SCAN's.", "The ground state's band edges weren't searched for again with spin–orbit coupling, so its gap with that may be too wide. The ground state's two gaps alone don't show whether spin–orbit coupling has inverted the bands.", "r²SCAN+rVV10 can choose the wrong magnetic order, or give one to a crystal that really has none."], "caution": "The crystal's structure or ground state is in some doubt; see the notes after the results.", "structure": {"cell": {"a": 15.997, "b": 7.922, "c": 7.914}, "sites": [["Tl", "8d", 0.2035, 0, 0], ["Pa", "8f", 0, 0.1605, 0.3498], ["Se", "4a", 0, 0, 0], ["Se", "16g", 0.1153, 0.1485, 0.6489]], "relaxed_in": "r²SCAN+rVV10", "starting_structure": "a calculated one from the Open Quantum Materials Database"}, "values": {"band_gap_eV": 1.23, "gap_type": "direct", "valence_top_at": "Γ", "conduction_bottom_at": "Γ", "least_direct_gap_eV": 1.23, "band_gap_with_spin_orbit_eV": null}, "ground_state": {"method": "r²SCAN+rVV10", "program": "dft", "energy_above_hull_meV_per_atom": 7, "band_gap_eV": 0.32, "band_gap_with_spin_orbit_eV": 0.12, "magnetic_order": "antiferromagnetic"}, "notes_on_the_results": {"notes": ["The remaining notes are on the crystal's structure and ground state.", "The ground state's moments on protactinium are the spins alone, without the orbital moments that spin–orbit coupling brings. The real moments on protactinium, and their order, may be quite different, or they may vanish.", "Against the structure on which the magnetic orders were first compared, the lowest one's relaxation shifts atoms by up to 0.06 Å."]}, "run_times": {"this_property": ["HSE06 single point with band energies, 2 runs (18 atoms, 3×3×3 k-mesh, bands at 5 k-points, spin-polarised): 6.4 to 9.3 min each on 32 vCPUs.", "PBEsol+U single point, 3 runs (18 atoms, 6 k-points, spin-polarised): 18 s to 2.4 min each on 4 vCPUs (AMD EPYC), summing to 3.4 min.", "PBEsol+U search for the lowest filling of the orbitals (18 atoms, 6 k-points, spin-polarised, light settings): 2.1 min on 4 vCPUs (AMD EPYC).", "Together these used 8.8 vCPU-hours."]}}